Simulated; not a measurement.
{"formula": "Rb3OBr", "space_group": "Pm-3m", "property": "Bader charges", "method": {"name": "r²SCAN+rVV10, with Bader's analysis of the density", "program": "our DFT code", "known_error": "In our tests on over 100 crystals, our DFT code's and VASP's mean charges of an element differed by 0.01 e in the median, and by about 0.3 e at most, in perchlorates, where our DFT code's match a calculation with all the electrons."}, "notes": ["A Bader charge is not an oxidation state: in a salt it's usually smaller, and in an alloy it also counts how the atoms share the space.", "Our own script averages the atoms' charges, and gives any maximum of the density on a bond between two like atoms of a non-metal or metalloid to those atoms.", "The remaining notes are on the crystal's structure and ground state.", "A real form can lie above another if it is made at high pressure or temperature. DFT can also misrank two forms, as r²SCAN puts rutile above anatase, and hcp Co above bcc."], "caution": "The crystal's structure or ground state is in some doubt; see the notes after the results.", "values": {"mean_charges_e": {"Rb": 0.79, "O": -1.52, "Br": -0.85}, "mean_basin_volumes_Å3": {"Rb": 29.5, "O": 20.4, "Br": 50.9}}, "structure": {"cell": {"a": 5.426}, "sites": [["Rb", "3c", 0, 0.5, 0.5], ["O", "1b", 0.5, 0.5, 0.5], ["Br", "1a", 0, 0, 0]], "relaxed_in": "r²SCAN+rVV10", "starting_structure": "a calculated one from the Materials Project"}, "ground_state": {"method": "r²SCAN+rVV10", "program": "our DFT code", "energy_above_hull_meV_per_atom": 24, "magnetic_order": "none"}, "notes_on_the_results": {"notes": ["The remaining notes are on the crystal's structure and ground state.", "The crystal lies 24 meV per atom above another structure of this formula, one built by analogy with a form of Rb₃OCl, in space group Pnma.", "At its size, the gap in r²SCAN+rVV10 is typically 20 to 40% too narrow, by our tests, and can be under half the real one."]}, "run_times": {"this_property": ["Our DFT code, r²SCAN+rVV10 single point with Bader charges (5 atoms, 256 k-points): 5 s on 4 vCPUs (AMD EPYC)."]}}